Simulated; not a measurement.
{"formula": "K2Cu2PaSe4", "space_group": "C2/m", "property": "band gap", "method": {"name": "HSE06, without phonons or spin–orbit coupling", "program": "dft", "known_error": "We have no test on such magnets, and in our tests on four magnetic dioxides of actinides HSE06 missed the measured gap by 0.3 eV on average."}, "notes": ["Whether the gap is direct is judged in the zone of the magnetic cell, which is twice as large as the crystal's primitive cell and folds its bands.", "Spin–orbit coupling, which is left out, splits a partly filled f shell, and may change this gap markedly.", "The remaining notes are on the crystal's structure and ground state.", "Few compounds of Pa have been made, so a missing competing phase is likelier than usual.", "A partly filled 5f shell has several states in r²SCAN, and a calculation can end in one that is up to 0.1 eV per atom above the lowest, with another gap and another ranking of the magnetic orders.", "r²SCAN puts the filled 5f levels of protactinium too high and the empty ones too low, so the real gap may be much wider than r²SCAN's.", "r²SCAN+rVV10 can choose the wrong magnetic order, or give one to a crystal that really has none."], "caution": "The crystal's structure or ground state is in some doubt; see the notes after the results.", "structure": {"cell": {"a": 14.848, "b": 4.097, "c": 7.801, "beta": 109.84}, "sites": [["K", "4i", 0.1366, 0, 0.5635], ["Cu", "4i", 0.3173, 0, 0.0092], ["Pa", "2a", 0, 0, 0], ["Se", "4i", 0.2024, 0, 0.1826], ["Se", "4i", 0.4782, 0, 0.2419]], "relaxed_in": "r²SCAN+rVV10", "starting_structure": "a calculated one from the Alexandria database"}, "values": {"band_gap_eV": 1.64, "gap_type": "direct", "least_direct_gap_eV": 1.64, "band_gap_with_spin_orbit_eV": null}, "ground_state": {"method": "r²SCAN+rVV10", "program": "dft", "energy_above_hull_meV_per_atom": 7, "band_gap_eV": 0.58, "band_gap_with_spin_orbit_eV": 0.43, "magnetic_order": "antiferromagnetic"}, "notes_on_the_results": {"notes": ["HSE06 with spin–orbit coupling isn't set up here for magnets. The change that the coupling makes in r²SCAN+rVV10 would leave a gap of 1.49 eV, but what it does to this partly filled shell there needn't hold in HSE06.", "The remaining notes are on the crystal's structure and ground state.", "The ground state's moments on protactinium are the spins alone, without the orbital moments that spin–orbit coupling brings. The real moments on protactinium, and their order, may be quite different, or they may vanish.", "Against the structure on which the magnetic orders were first compared, the lowest one's relaxation strains the crystal by up to 2.3% and shifts atoms by up to 0.04 Å.", "The ground state's band edges weren't searched for again with spin–orbit coupling, so its gap with that may be too wide."]}, "run_times": {"this_property": ["HSE06 single point with band energies, with its SCF unconverged, 2 runs (18 atoms, 18 k-points, bands at 6 k-points, spin-polarised): 3.4 to 6.4 min each on 16 vCPUs (Intel Xeon).", "PBEsol+U single point, 2 runs (18 atoms, 8 k-points, spin-polarised): 14 s to 4.6 min each on 4 vCPUs (Intel Xeon).", "PBEsol+U search for the lowest filling of the orbitals (18 atoms, 8 k-points, spin-polarised, light settings): 2.5 min on 4 vCPUs (Intel Xeon).", "HSE06 single point with band energies (18 atoms, 18 k-points, bands at 6 k-points, spin-polarised): 33 min on 16 vCPUs (Intel Xeon).", "Together these used 12 vCPU-hours."]}}